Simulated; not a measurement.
{"formula": "Sc2PdAl", "space_group": "Fm-3m", "property": "orbital make-up of the electronic states", "method": {"name": "r²SCAN, with Löwdin's projections of the states", "program": "our DFT code", "known_error": "In our tests on 61 crystals, our DFT code and VASP agreed within 0.05 eV on a centre and 1 point on a share nine times in ten, but another choice of orbitals often changes a share by 10 to 60% of itself, and typically moves a centre by 0.1 eV, or by 0.3 for an early metal's d and 0.7 for a metal's p."}, "notes": ["Our DFT code projects the states on free atoms' orbitals, made orthogonal by Löwdin's method, and our own script averages over energy, so counts and shares are approximate.", "A shell's centre is the mean energy of the middle 80% of its filled states, over all its element's atoms, and its marks are the means around their 10% and 90% points. Its count includes its share of the bonds, so a formally empty shell has one too.", "Energies are from the Fermi level, and states are counted down to −12 eV, or −17 for Sc 3d and Al 3p. A shell may have gaps between its marks, so its centre is a mean and needn't be a level. Weight in a distant band can pull a mark far out, and the centre too.", "Densities of states are of both spins, and are converged to about 5%, except beside narrow peaks and in dips. Those at the Fermi level are averaged over about 0.1 eV, so beside a steep edge they take in its tail.", "The rest of the states lies in shells that aren't named, such as most elements' outer s, or in no orbital, as between the atoms. Most metals' empty p shells aren't projected on, so their neighbours' counts and shares take in part of that weight.", "The d shell of Sc is wide enough to take in part of the neighbours' states, so its weight in the filled states and at the Fermi level can be too high."], "caution": "The crystal's structure or ground state is in some doubt; see the notes after the results.", "structure": {"cell": {"a": 6.705}, "sites": [["Sc", "8c", 0.25, 0.25, 0.25], ["Pd", "4a", 0, 0, 0], ["Al", "4b", 0.5, 0.5, 0.5]], "relaxed_in": "r²SCAN", "starting_structure": "a calculated one from the Alexandria database"}, "values": {"filled_shells": {"Sc 3d": {"electrons_per_atom": 1.8, "centre_eV": -2.04, "lower_mark_eV": -4.5, "upper_mark_eV": -0.3}, "Pd 4d": {"electrons_per_atom": 9.2, "centre_eV": -3.51, "lower_mark_eV": -4.1, "upper_mark_eV": -2.4}, "Al 3p": {"electrons_per_atom": 2.7, "centre_eV": -2.27, "lower_mark_eV": -4.4, "upper_mark_eV": -0.5}}, "states_at_the_fermi_level_per_eV_per_atom": 0.57, "mean_states_per_eV_per_atom_in_ranges_from_the_fermi_level": {"−1.5 to 0 eV": 0.6, "−0.3 to 0 eV": 0.55, "0 to 0.3 eV": 0.66, "0 to 1.5 eV": 1.02}, "shares_at_the_fermi_level_percent": {"Sc 3d": 52, "Al 3p": 22, "Pd 4d": 15, "the rest": 10}, "states_at_the_fermi_level_per_eV_per_atom_of_its_element": {"Sc 3d": 0.6, "Pd 4d": 0.34, "Al 3p": 0.51}}, "ground_state": {"method": "r²SCAN", "program": "our DFT code", "energy_above_hull_meV_per_atom": 69, "magnetic_order": "none"}, "notes_on_the_results": {"notes": ["Within 1.5 eV of the Fermi level the density of states, per eV and atom and averaged over about 0.1 eV, is highest (1.76) at +0.55 eV. It stays above half of that from +0.38 to +0.72 eV. Within 1.5 eV of the Fermi level it is lowest (0.54) at −0.15 eV.", "The remaining notes are on the crystal's structure and ground state.", "Another structure of this formula, one from Alexandria in space group P4/mmm, lies 49 meV per atom below the crystal."]}, "run_times": {"this_property": ["Our DFT code, r²SCAN single point with density of states (4 atoms, 9×9×9 k-mesh, 17×17×17 k-mesh for the density of states): 13 s on 4 vCPUs (Intel Xeon)."]}}